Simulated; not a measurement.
{"formula": "CuFeAlO4", "space_group": "C222_1", "property": "electric field gradients and quadrupole couplings", "method": {"name": "r²SCAN+U (U = 3 eV on Cu and 2.5 eV on Fe)", "program": "dft", "known_error": "In our tests on 74 crystals, none a known magnet or with a U, 83 quadrupole couplings lay typically 10% from the measured ones, but small ones can be far off, and in four salts with nearly degenerate d orbitals Fe's Mössbauer splittings were mostly 1.6 to 3 times too large."}, "notes": ["The gradients are for atoms at rest. Vzz is the tensor's principal value of largest size. A coupling is the size of eQVzz/h, for the isotope's tabulated quadrupole moment Q (Stone, IAEA, INDC(NDS)-0833, 2021). A site's number counts its element's sites in the structure's order.", "The gradients are those of the magnetic state, whose order, uneven filling of the orbitals or slight distortion can give a site a gradient or an asymmetry that the structure's symmetry forbids. Where it makes a site's atoms differ, the largest is given. An NQR line leaves out the hyperfine field of that order, which would split it.", "The remaining notes are on the crystal's structure and ground state.", "In our tests on ten oxides and oxychlorides of divalent Cu, the gap in r²SCAN with a U missed measured ones by 0.4 eV on average, and was from 1.0 too narrow to 0.4 too wide.", "r²SCAN+U can choose the wrong magnetic order, or give one to a crystal that really has none.", "Where Cu is beyond divalent, the gap and the moments can be false: r²SCAN with a U gave both to LaCuO₃, whose films are paramagnetic metals (Wang et al., arXiv:2504.07369, 2025).", "With a U, an order of the d orbitals can distort a crystal far more than it really does."], "caution": "Some of these results are doubtful; see the notes after them.", "values": {"sites": {"Cu": {"Vzz_1e21_V_per_m2": -19.6, "asymmetry": 0.51, "Vzz_axis": "at 89° to its shortest bond (to O)", "isotope": "63Cu", "quadrupole_coupling_size_MHz": 104, "highest_NQR_line_MHz": 54.4}, "Fe": {"Vzz_1e21_V_per_m2": 5.62, "asymmetry": 0.2}, "Al1": {"Vzz_1e21_V_per_m2": 0.142, "asymmetry": 0.19, "isotope": "27Al", "quadrupole_coupling_size_MHz": 0.505, "highest_NQR_line_MHz": 0.15}, "Al2": {"Vzz_1e21_V_per_m2": -0.77, "asymmetry": 0.51, "isotope": "27Al", "quadrupole_coupling_size_MHz": 2.74, "highest_NQR_line_MHz": 0.785}, "O1": {"Vzz_1e21_V_per_m2": 3.01, "asymmetry": 0.31, "isotope": "17O", "quadrupole_coupling_size_MHz": 1.86, "highest_NQR_line_MHz": 0.549}, "O2": {"Vzz_1e21_V_per_m2": 3.9, "asymmetry": 0.88, "isotope": "17O", "quadrupole_coupling_size_MHz": 2.41, "highest_NQR_line_MHz": 0.651}, "O3": {"Vzz_1e21_V_per_m2": 4.05, "asymmetry": 0.87, "isotope": "17O", "quadrupole_coupling_size_MHz": 2.5, "highest_NQR_line_MHz": 0.677}, "O4": {"Vzz_1e21_V_per_m2": 3.64, "asymmetry": 0.36, "isotope": "17O", "quadrupole_coupling_size_MHz": 2.25, "highest_NQR_line_MHz": 0.66}}}, "structure": {"cell": {"a": 8.047, "b": 8.602, "c": 8.139}, "sites": [["Cu", "8c", 0.122, 0.1212, 0.123], ["Fe", "8c", 0.1307, 0.3692, 0.3736], ["Al", "4a", 0.7535, 0, 0], ["Al", "4b", 0, 0.736, 0.25], ["O", "8c", 0.1203, 0.1287, 0.3759], ["O", "8c", 0.1211, 0.3893, 0.1311], ["O", "8c", 0.1265, 0.1445, 0.8761], ["O", "8c", 0.1321, 0.3834, 0.6209]], "relaxed_in": "r²SCAN+U (U = 3 eV on Cu and 2.5 eV on Fe)", "starting_structure": "a calculated one from the Open Quantum Materials Database"}, "ground_state": {"method": "r²SCAN+U", "program": "dft", "energy_above_hull_meV_per_atom": 81, "magnetic_order": "antiferromagnetic"}, "notes_on_the_results": {"notes": ["By Löwdin's projections, Cu's d orbitals hold 9.28 electrons, and dxy + dx²−y² − (dxz + dyz)/2 − dz² is −0.64, with z along the axis of Vzz. These counts move charge from anions to cations, so they compare only between sites with like neighbours, and to about 0.03 electron. A positive imbalance makes Vzz more positive, but uneven p orbitals, which aren't counted, often outweigh it.", "Where the asymmetry is near 1, Vzz's sign and axis say little.", "The remaining notes are on the crystal's structure and ground state.", "The crystal's relaxation began in space group P4_122 with 28 atoms in the primitive cell, and didn't keep that symmetry.", "The electrons with a U may settle in several states, and this is the lowest that a search found in this cell."]}, "run_times": {"this_property": ["r²SCAN+U single point with electric field gradients (56 atoms, 96 k-points, spin-polarised): 3.5 min on 16 vCPUs (AMD EPYC).", "r²SCAN+U single point (56 atoms, 96 k-points, spin-polarised): 12 min on 16 vCPUs (Intel Xeon).", "Together these used 4.0 vCPU-hours."]}}